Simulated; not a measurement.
{"formula": "EuLu2Se4", "space_group": "Pnma", "property": "magnetic ordering temperature, exchange couplings and magnons", "method": {"name": "r²SCAN+U (U = 5.4 eV on Eu) linear response, with a classical Monte Carlo", "program": "The DFT code and UppASD 6.0.2", "known_error": "It gave 0.5 to 2.9 times the measured one, and came within a quarter for none."}, "notes": ["These values belong to the calculated collinear order, which may well not be the real one, and another order would have others.", "The spins are turned slightly, with all the electrons free to relax, and the energy is mapped on E = −Σ J e·e over pairs of unit vectors, so a positive J favours parallel spins.", "The magnons are from linear spin-wave theory without anisotropy.", "The Curie–Weiss temperature is much rougher than an ordering temperature, and can have the wrong sign where couplings compete.", "A coupling's neighbours are the number of such pairs that an atom of its first site has, on average.", "With the same couplings, quantum spins S would have mean-field and Curie–Weiss temperatures (S + 1)/S times as large as these classical ones.", "The model leaves out the spins' dipolar energy, which matters where they order at a few kelvin.", "With a U the couplings and magnons may still be too strong. Classical spins order too low, which can hide that in the temperature.", "The remaining notes are on the crystal's structure and ground state.", "r²SCAN can make the volume of a compound of divalent Eu 5% too small.", "r²SCAN puts europium's filled 4f states too high, so the real gap may be much wider than r²SCAN's.", "r²SCAN+rVV10 can choose the wrong magnetic order, or give one to a crystal that really has none."], "caution": "The crystal's structure or ground state is in some doubt; see the notes after the results.", "structure": {"cell": {"a": 12.312, "b": 4.025, "c": 14.564}, "sites": [["Eu", "4c", 0.2398, 0.25, 0.1667], ["Lu", "4c", 0.0601, 0.25, 0.3889], ["Lu", "4c", 0.0844, 0.25, 0.9033], ["Se", "4c", 0.093, 0.25, 0.5768], ["Se", "4c", 0.2957, 0.25, 0.8296], ["Se", "4c", 0.3708, 0.25, 0.5321], ["Se", "4c", 0.4712, 0.25, 0.2847]], "relaxed_in": "r²SCAN+rVV10", "starting_structure": "a calculated one from the Materials Project"}, "values": {"neel_temperature_K": 5.8, "mean_field_temperature_K": 10, "curie_weiss_temperature_K": 5.7, "model_keeps_the_order": true, "magnon_bandwidth_meV": 1.3, "fastest_magnon_speed_km_per_s": 0.21, "slowest_magnon_speed_km_per_s": 0.09, "mean_spins_with_what_they_induce_μB": {"Eu": 7.0}, "chief_couplings": [{"pair": "Eu–Eu", "distance_Å": 4.03, "neighbours": 2, "spins": "parallel", "J_meV": 0.99}, {"pair": "Eu–Eu", "distance_Å": 6.62, "neighbours": 2, "spins": "opposed", "J_meV": -0.28}, {"pair": "Eu–Eu", "distance_Å": 7.56, "neighbours": 4, "spins": "parallel", "J_meV": 0.02}]}, "ground_state": {"method": "r²SCAN+rVV10", "program": "dft", "energy_above_hull_meV_per_atom": 0, "magnetic_order": "antiferromagnetic", "kind_of_order_is_decided_in_this_method": false}, "notes_on_the_results": {"notes": ["Europium's couplings are weak, so they can be sensitive to the PAW data, to the U, and to the orbitals on which that acts, which here are orthogonalised pseudo-atomic ones.", "In this calculation it is an insulator.", "All of one atom's couplings add up to: Eu +2.71 meV. In such a sum each counts as positive where it favours this order. The model fades them out between 7 and 14 Å, and each sum is of the faded ones, though the chief couplings are given whole. In the model, parallel spins lie 0.62 meV per spin above this order, with the structure held.", "In the model this order is stable against every small turn, so no spiral, canting or other order lies lower.", "The response is on a k-mesh of 24 points, with a smearing of 0.05 eV.", "The remaining notes are on the crystal's structure and ground state.", "The magnetic order is undecided, since the lowest states are too close to rank with confidence."]}, "run_times": {"this_property": ["r²SCAN+U single point (28 atoms, 24 k-points, spin-polarised, light settings): 41 s on 16 vCPUs (Intel Xeon).", "r²SCAN+U single point with exchange couplings (28 atoms, 24 k-points, spin-polarised): 8.3 min on 16 vCPUs (Intel Xeon).", "UppASD, classical Heisenberg Monte Carlo temperature scan with the model's ground state and spin waves (4 spins and 120 couplings per cell, supercells of some thousands of spins): 94 s on 2 vCPUs (AMD EPYC).", "Together these used 2.4 vCPU-hours."]}}